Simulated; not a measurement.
{"formula": "MgGaAlO4", "space_group": "P4_122", "property": "spin–orbit splittings at the band edges", "method": {"name": "r²SCAN with spin–orbit coupling", "program": "dft", "known_error": "In our tests on 11 semiconductors with no atom heavier than tellurium, r²SCAN's split-off energies were typically 5% under the measured ones (in Carrier and Wei, arXiv:cond-mat/0403409), while its gaps are usually too narrow, and its spin splittings have had only one test against measurement (Sakano et al., arXiv:1205.3005)."}, "notes": ["The bands, and so the gap, were made self-consistent with spin–orbit coupling, with no atom moved.", "The remaining notes are on the crystal's structure and ground state.", "The gap in r²SCAN is typically 20 to 30% too narrow, by our tests."], "structure": {"cell": {"a": 5.769, "c": 8.107}, "sites": [["Mg", "4a", 0, 0.2483, 0], ["Ga", "4c", 0.254, 0.254, 0.375], ["Al", "4b", 0.5, 0.2478, 0], ["O", "8d", 0.0183, 0.2653, 0.7474], ["O", "8d", 0.2648, 0.4854, 0.985]], "relaxed_in": "r²SCAN", "starting_structure": "a calculated one from the Open Quantum Materials Database"}, "values": {"r²SCAN_gap_without_the_coupling_eV": 4.5, "r²SCAN_gap_with_the_coupling_eV": 4.5, "valence_top_at": "Γ", "conduction_bottom_at": "Γ", "valence_spin_splitting_meV": 0, "conduction_spin_splitting_meV": 0, "conduction_spin_splitting_coefficient_α_eV_Å": "under 0.05"}, "ground_state": {"method": "r²SCAN", "program": "dft", "energy_above_hull_meV_per_atom": 0, "magnetic_order": "none"}, "notes_on_the_results": {"notes": ["Without the coupling, neither edge is a threefold level that lies clear of the other bands, so no split-off energy is given.", "Spins at the valence edge: the band's two branches lie within 1 meV of each other. At Γ the level is fourfold, or nearly, so no one linear coefficient describes it.", "Spins at the conduction edge: the band's two branches lie within 1 meV of each other. Near Γ they have no splitting that is linear in k, or one with a coefficient under 0.05 eV Å."]}, "run_times": {"this_property": ["r²SCAN+SOC single point with band energies (28 atoms, 36 k-points, with a search for the band edges over many further k-points): 76 s on 16 vCPUs (AMD EPYC)."]}}